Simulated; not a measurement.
{"formula": "FeS", "space_group": "P-62c", "property": "band gap", "method": {"name": "HSE06, without phonons or spin–orbit coupling", "program": "dft", "known_error": "In our tests on 44 magnetic insulators of 3d metals, HSE06 missed the measured gap, mostly an edge of absorption, by 0.7 eV on average, and was usually too wide."}, "notes": ["HSE06 can open a false gap in a magnetic chalcogenide, pnictide or intermetallic compound of V, Cr, Fe, Co or Ni that is really a metal, or make a real gap far too wide: in one of our tests three times the measured one.", "The remaining notes are on the crystal's structure and ground state.", "A real form can lie above another if it is made at high pressure or temperature. DFT can also misrank two forms, as r²SCAN puts rutile above anatase, and hcp Co above bcc.", "r²SCAN's large moments can open a gap in a chalcogenide or pnictide of Fe, Co or Ni that is really a metal, as FeSe is, though a real gap may also be over twice as wide.", "r²SCAN can choose the wrong magnetic order, or give one to a crystal that really has none."], "caution": "The crystal's structure or ground state is in some doubt; see the notes after the results.", "values": {"band_gap_eV": 2.34, "gap_type": "indirect, but nearly direct", "valence_top_at": "M", "conduction_bottom_at": "L", "least_direct_gap_eV": 2.36, "least_direct_gap_at": "M"}, "measured": ["Measured: band gap 0.04 eV (hexagonal troilite).", "Measured: band gap 0.1 eV (p-type)."], "structure": {"cell": {"a": 5.944, "c": 11.819}, "sites": [["Fe", "12i", 0.0733, 0.3978, 0.1219], ["S", "2a", 0, 0, 0], ["S", "4f", "1/3", "2/3", 0.5251], ["S", "6h", 0.3346, 0.3347, 0.25]], "relaxed_in": "r²SCAN", "starting_structure": "a measured one from the Crystallography Open Database"}, "ground_state": {"method": "r²SCAN", "program": "dft", "energy_above_hull_meV_per_atom": 41, "band_gap_eV": 0.88, "magnetic_order": "antiferromagnetic"}, "notes_on_the_results": {"notes": ["At their nearest, the two edges' k-points lie 0.27 Å⁻¹ apart.", "The remaining notes are on the crystal's structure and ground state.", "The crystal lies 41 meV per atom above another structure of this formula, a measured one (COD 4124261) in space group P4/nmm."]}, "run_times": {"this_property": ["HSE06 single point with band energies (24 atoms, 32 k-points, bands at 4 k-points, spin-polarised): 4.1 min on 16 vCPUs (AMD EPYC)."]}}